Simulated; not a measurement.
{"formula": "PbS", "space_group": "P6_3mc", "property": "band gap", "method": {"name": "HSE06, without phonons or spin–orbit coupling, but for the values that name the coupling", "program": "dft", "known_error": "In our tests on 56 compounds of Tl, Pb or Bi, HSE06 without spin–orbit coupling missed the measured gap by 0.5 eV on average, and was usually too wide."}, "notes": ["HSE06's band edges were sought on its k-mesh, at points where the ground state's bands lie at or near their edges, and where its own levels pointed to a narrower gap. So a place that symmetry doesn't fix is usually taken from those bands, and is only rough.", "The change that spin–orbit coupling makes to the gap is from HSE06 made self-consistent with it.", "In our tests on 16 gaps under 4 eV, HSE06 with the coupling was 0.2 eV narrower than measured on average, and it can be 1 eV narrower in an ionic crystal.", "Coordinates of k are in the reciprocal axes of the conventional cell.", "The remaining notes are on the crystal's structure and ground state.", "The ground state's two gaps alone don't show whether spin–orbit coupling has inverted the bands."], "structure": {"cell": {"a": 4.085, "c": 7.473}, "sites": [["Pb", "2a", 0, 0, 0], ["S", "2b", "1/3", "2/3", 0.2136]], "relaxed_in": "r²SCAN+rVV10", "starting_structure": "a calculated one from the Open Quantum Materials Database"}, "values": {"band_gap_eV": 0.69, "gap_type": "indirect", "valence_top_at": "near k = (0.03, 0, 0)", "conduction_bottom_at": "M", "least_direct_gap_eV": 1.07, "least_direct_gap_at": "Γ", "band_gap_with_spin_orbit_eV": 0.42, "least_direct_gap_with_spin_orbit_eV": 0.58}, "measured": ["Measured on PbS (phase not stated): band gap 0.41 eV (bulk crystal).", "Measured on PbS (phase not stated): band gap 0.4 eV (195 K).", "Measured on PbS (galena, Fm-3m): band gap 0.4 eV.", "Measured on PbS (rocksalt, Fm-3m): smallest direct gap 0.41 eV (300 K).", "Measured on PbS (rocksalt, Fm-3m): smallest direct gap 0.41 eV (300 K, direct)."], "ground_state": {"method": "r²SCAN+rVV10", "program": "dft", "energy_above_hull_meV_per_atom": 65, "band_gap_eV": 0.52, "band_gap_with_spin_orbit_eV": 0.26, "magnetic_order": "none"}, "notes_on_the_results": {"notes": ["The remaining notes are on the crystal's structure and ground state.", "The crystal lies 65 meV per atom above another structure of this formula, a measured one (COD 9013402) in space group Fm-3m."]}, "run_times": {"this_property": ["HSE06 single point with band energies (4 atoms, 196 k-points, bands at 5 k-points): 15 s on 16 vCPUs (AMD EPYC).", "HSE06+SOC single point with band energies, 3 runs (4 atoms, 196 k-points): from 96 s (bands at 4 k-points) to 2.9 min (bands at 14 k-points) on 16 vCPUs (AMD EPYC), summing to 6.7 min.", "Together these used 1.8 vCPU-hours."]}}